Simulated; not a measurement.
{"formula": "NaLa2OsO6", "space_group": "P2_1/c", "property": "Bader charges", "method": {"name": "r²SCAN, with Bader's analysis of the density", "program": "our DFT code", "known_error": "In our tests on over 100 crystals, our DFT code's and VASP's mean charges of an element differed by 0.01 e in the median, and by about 0.3 e at most, in perchlorates, where our DFT code's match a calculation with all the electrons."}, "notes": ["A Bader charge is not an oxidation state: in a salt it's usually smaller, and in an alloy it also counts how the atoms share the space.", "Our own script averages the atoms' charges, and gives any maximum of the density on a bond between two like atoms of a non-metal or metalloid to those atoms.", "The values leave out spin–orbit coupling.", "The remaining notes are on the crystal's structure and ground state.", "With spin–orbit coupling a gap in r²SCAN is usually too narrow, so it needn't be nearer the real one than the gap without.", "The magnetic orders were compared without spin–orbit coupling, which is strong on Os, and can change which is lowest.", "r²SCAN can choose the wrong magnetic order, or give one to a crystal that really has none."], "caution": "The crystal's structure or ground state is in some doubt; see the notes after the results.", "values": {"mean_charges_e": {"Na": 0.86, "La": 2.17, "Os": 2.28, "O": -1.25}, "mean_basin_volumes_Å3": {"Na": 7.2, "La": 18.3, "Os": 10.6, "O": 13.4}}, "structure": {"cell": {"a": 5.619, "b": 5.951, "c": 9.771, "beta": 124.52}, "sites": [["Na", "2a", 0, 0, 0], ["La", "4e", 0.2311, 0.0641, 0.7476], ["Os", "2d", 0.5, 0, 0.5], ["O", "4e", 0.1638, 0.176, 0.4511], ["O", "4e", 0.269, 0.7215, 0.4383], ["O", "4e", 0.3765, 0.0425, 0.269]], "relaxed_in": "r²SCAN", "starting_structure": "a measured one from the Crystallography Open Database"}, "ground_state": {"method": "r²SCAN", "program": "our DFT code", "energy_above_hull_meV_per_atom": 0, "magnetic_order": "antiferromagnetic"}, "notes_on_the_results": {"notes": ["The remaining notes are on the crystal's structure and ground state.", "The ground state's band edges weren't searched for again with spin–orbit coupling, so its gap with that may be too wide.", "Without a U, the gap in r²SCAN of a compound with moments on an open d shell can be several times too narrow."]}, "run_times": {"this_property": ["Our DFT code, r²SCAN single point with Bader charges (40 atoms, 96 k-points, spin-polarised): 70 s on 16 vCPUs (AMD EPYC)."]}}